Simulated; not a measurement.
{"what": "The passage of one Kr atom from the gas through hexagonal bilayer SiO₂ with no defect.", "series": ["Gases through hexagonal bilayer SiO₂ with no defect (the gas changes)", "Kr through openings in hexagonal bilayer SiO₂ (the opening changes)", "Kr through sheets with no defect (the sheet changes)"], "method": "Plane-wave PAW DFT in VASP 6.6.1, with Gaussian smearing of 0.01 eV, and a correction of the energy for the cell's dipole. Structures, and every value that names no other method, are from r²SCAN+rVV10 on Γ alone, at its own lattice constant. Structures, paths and vibrations are on quicker settings (450 eV, coarser grids and softer datasets), and the values under energies are single points at 500 eV. At each minimum and top the next lower total moment was tried too. So was the next higher, if the free guest and the empty sheet have that much, if moments were opposed, or if the gap for turning a spin was under 1.2 eV. Where a low-lying state had two or more unpaired electrons on separate atoms, one start with those opposed was tried as well. The values of HSE06+D3(BJ), rev-vdW-DF2, RPBE+D3(0) are single points at those structures, from r²SCAN+rVV10's lowest spin state and any of another total within 0.4 eV, and not their own minima or saddles. D3 is added by the library dftd3, with no three-body term. The periodic cell is neutral, with one guest, and the sheet free-standing, with no substrate or field. Spin is collinear, with no spin–orbit coupling. Energies are static, with no zero-point or thermal terms, except where they say so.", "search": "The learned potential PET-MAD-S 1.6 proposed the structures. It relaxed the gas from 36 random places and turns within the sheet, each at a fixed height and within 2.8 Å of the cell's middle, and from ten above it. From 3 of the lowest of those in which the gas and the sheet stayed whole, it pulled the gas out to both sides, which gave 3 whole ways through. r²SCAN+rVV10 followed the lowest from end to end, by our own optimiser: each image was relaxed across the path, with a spring to its proposed place, and the saddles of any highest humps were then converged with no spring. A saddle's order was tested only in the gas's own vibrations. Minima were relaxed in r²SCAN+rVV10 with every atom free and the cell fixed. No way was tried on which the gas comes out in pieces or changes atoms with the sheet, and reactions weren't searched for, so a lower route or minimum may exist.", "lab_check": "This kind missed four of its five marks against measurements, in r²SCAN+rVV10, one of them only for want of two rates. The barriers out of bilayer silica's cage for Ar, Kr and Xe are 1% under, 11% over and 22% over those that we infer from release temperatures on Ru (Zhong et al., Adv. Funct. Mater. 29, 1806583), so their rise from Ar to Xe is 57% too steep. Ten wells on graphene are 19% deeper in all than values scaled from graphite's, and neon's twice as deep. Three wells' heights are within 4%. Of twelve measured limits on rates through perfect sheets, ten are met, and for two we have no rate. We found no measured barrier for a known vacancy, boundary or hole, so those are unchecked.", "known_errors": "The search can miss a lower path or minimum. Eight random cases were searched again, harder and from another seed: seven gave the same within 2 meV, and one a top 16% higher. In cells 1.8 times as large, three cases on graphene and h-BN had tops and wells within 7%. The other functionals are at the main one's lattice constant, so part of their spread is strain. In graphene and h-BN, RPBE gains about 0.8 eV for each Å by which the sheet's bonds lengthen in all, which can be most of a low barrier, and rev-vdW-DF2 a third of that. On the chalcogenides that turns the relaxations' noise into up to 0.01 eV, or all of helium's well. ", "definitions": "Energies count from the free, relaxed gas and the empty sheet, unless they say otherwise. The path runs from above the sheet to below it. A height is that of the gas's centre of mass over the sheet's middle plane, as that lies about the opening. A well is a minimum in which the gas is whole, and none of its atoms lies within 1.2 times their covalent radii's sum of one of the sheet's. A minimum that fails that test counts as bonded, but for a noble gas's. The energy that is simply called the well's is that of the lowest before the path's first hump, or where the faces are alike, of any deeper one after its last, whose mirror image would come first. One within the opening is any between the first and last humps, and can lie outside the sheet. The contacts are the shortest, and the tightest for the atoms' covalent radii, and needn't be whole shells. An element's widening is the mean move, away from the gas and within the sheet's plane, of its atom that is nearest to the gas and any up to 0.3 Å further.", "empty_sheet": {"cell": "Si28O56", "lattice_constant_A": 5.261, "faces_are_alike": true, "widest_straight_channel_radius_to_the_nuclei_A": 2.61, "cell_moment_muB": 0, "gap_between_the_cells_levels_at_Γ_eV": {"r²SCAN+rVV10": 6.09, "HSE06+D3(BJ)": 7.34}}, "free_gas": {"moment_muB": 0}, "energies": {"top_over_the_free_gas_eV": {"r²SCAN+rVV10": 1.79, "HSE06+D3(BJ)": 1.86, "rev-vdW-DF2": 1.83, "RPBE+D3(0)": 2.22}, "well_over_the_free_gas_eV": {"r²SCAN+rVV10": -0.135, "HSE06+D3(BJ)": -0.156, "rev-vdW-DF2": -0.122, "RPBE+D3(0)": -0.128}, "well_within_the_opening_over_the_free_gas_eV": {"r²SCAN+rVV10": 0.217, "HSE06+D3(BJ)": 0.374, "rev-vdW-DF2": 0.338, "RPBE+D3(0)": 0.52}, "top_over_the_well_eV": {"r²SCAN+rVV10": 1.93, "HSE06+D3(BJ)": 2.01, "rev-vdW-DF2": 1.95, "RPBE+D3(0)": 2.35}, "top_over_the_well_within_the_opening_eV": {"r²SCAN+rVV10": 1.57, "HSE06+D3(BJ)": 1.48, "rev-vdW-DF2": 1.49, "RPBE+D3(0)": 1.7}}, "agreement": {"top_over_the_free_gas": "The 4 functionals span 0.43 eV (24% of r²SCAN+rVV10's value), and agree on the sign.", "well_over_the_free_gas": "The 4 functionals span 0.034 eV (25% of r²SCAN+rVV10's value), and agree on the sign."}, "the_gas's_vibrations_per_cm": {"about": "Harmonic, with the sheet held still, and negative where imaginary. Those under about 100 are within the noise.", "at_the_top": [194, 195], "along_the_path": -87}, "what_zero_point_energy_would_add_to_the_top_eV": 0.024, "rates": {"about": "Passages a second through one opening, from the gas at 1 bar, by harmonic transition-state theory with no tunnelling: the prefactor times exp(−top/kT). The prefactor has the ideal gas's free energy, and its vibrations and zero-point energy, free and at the top, with the sheet held still and soft or imaginary modes taken as at least 50 cm⁻¹. It counts one saddle, however many alike there are, and assumes that the opening is empty, so it's rough, by a factor of ten or more. A method whose rate would exceed that at which the gas arrives at the channel is left out.", "at_25_C": {"the_gas's_entropy_J_per_mol_K": 164, "log10_of_arrivals_per_s": 8.6, "log10_of_the_prefactor_per_s": 5.3, "log10_of_the_rate_per_s": {"r²SCAN+rVV10": -24.9, "HSE06+D3(BJ)": -26.1, "rev-vdW-DF2": -25.6, "RPBE+D3(0)": -32.2}, "spread_in_decades": 7.3}, "at_400_C": {"the_gas's_entropy_J_per_mol_K": 181, "log10_of_arrivals_per_s": 8.4, "log10_of_the_prefactor_per_s": 5.5, "log10_of_the_rate_per_s": {"r²SCAN+rVV10": -7.9, "HSE06+D3(BJ)": -8.4, "rev-vdW-DF2": -8.2, "RPBE+D3(0)": -11.1}, "spread_in_decades": 3.2}}, "well_before_the_top": {"height_A": 4.65, "closest_contacts_A": ["Kr to O 3.62", "Kr to O 3.63", "Kr to O 3.63", "Kr to O 3.64", "Kr to O 3.64", "Kr to O 3.64"], "bader_charge_e": 0.01, "largest_move_of_a_sheet_atom_A": 0.02, "cell_moment_muB": 0, "gap_between_the_cells_levels_at_Γ_eV": {"r²SCAN+rVV10": 6.09, "HSE06+D3(BJ)": 7.34}}, "well_within_the_opening": {"height_A": 0.0, "closest_contacts_A": ["Kr to O 3.12", "Kr to O 3.12", "Kr to O 3.12", "Kr to O 3.12", "Kr to O 3.12", "Kr to O 3.12", "Kr to Si 3.45", "Kr to Si 3.45", "Kr to Si 3.46", "Kr to Si 3.45", "Kr to Si 3.46", "Kr to Si 3.46"], "bader_charge_e": 0.01, "widening_A": {"O": 0.03, "Si": 0.02}, "largest_move_of_a_sheet_atom_A": 0.08, "cell_moment_muB": 0, "gap_between_the_cells_levels_at_Γ_eV": {"r²SCAN+rVV10": 6.19, "HSE06+D3(BJ)": 7.42}}, "top_of_the_path": {"height_A": -2.07, "closest_contacts_A": ["Kr to O 2.77", "Kr to O 2.77", "Kr to O 2.77", "Kr to O 2.77", "Kr to O 2.77", "Kr to O 2.77", "Kr to Si 3.11", "Kr to Si 3.11", "Kr to Si 3.11", "Kr to Si 3.11", "Kr to Si 3.11", "Kr to Si 3.11"], "bader_charge_e": 0.01, "widening_A": {"O": 0.14, "Si": 0.04}, "largest_move_of_a_sheet_atom_A": 0.16, "cell_moment_muB": 0, "gap_between_the_cells_levels_at_Γ_eV": {"r²SCAN+rVV10": 6.15, "HSE06+D3(BJ)": 7.39}, "energy_of_deforming_the_sheet_alone_eV": 0.35}, "path": {"about": "In r²SCAN+rVV10 on the quicker settings, with the smearing's entropy. Here energies count from the first image, in which the gas is already near the sheet, at about -0.11 eV from the free gas. The images include the saddles that were climbed. The others are only roughly relaxed, on springs, and can lie a few per cent over those. Of two humps that mirror each other only one was climbed. ", "images_height_A": [5.15, 4.61, 4.06, 3.52, 2.98, 2.44, 1.89, 1.35, 0.81, 0.27, -0.27, -0.81, -1.35, -2.07, -2.44, -2.98, -3.52, -4.07, -4.6, -5.15], "images_eV": [0.0, -0.02, 0.07, 0.43, 1.11, 1.76, 1.87, 1.41, 0.78, 0.38, 0.38, 0.78, 1.42, 1.91, 1.76, 1.11, 0.43, 0.06, -0.02, 0.0], "saddles": [{"height_A": -2.07, "eV": 1.91}]}, "structures": {"about": "Cartesian positions in Å, from r²SCAN+rVV10, of the guest and then of 24 of the sheet's atoms about its way.", "cell": [[13.154, 4.557, 0.0], [-10.523, 9.113, 0.0], [0.0, 0.0, 18.0]], "empty": ["Si 2.63 1.52 1.61", "Si 2.63 1.52 -1.61", "O 1.33 2.30 2.15", "O 1.30 2.26 -2.15", "O 2.61 0.00 2.15", "O 2.65 0.00 -2.15", "O -1.30 2.26 2.15", "O -1.33 2.30 -2.15", "Si -2.63 -1.52 1.61", "O -2.63 -1.52 0.00", "Si -2.63 -1.52 -1.61", "Si 0.00 -3.04 1.61", "Si 0.00 -3.04 -1.61", "O -1.30 -2.26 2.15", "O -1.33 -2.30 -2.15", "Si -2.63 1.52 1.61", "O -2.63 1.52 0.00", "O -2.65 0.00 2.15", "O -2.61 0.00 -2.15", "Si 2.63 -1.52 1.61", "O 2.63 -1.52 0.00", "Si 2.63 -1.52 -1.61", "O 1.33 -2.30 2.15", "O 1.30 -2.26 -2.15"], "well_before_the_top": ["Kr 0.00 0.01 4.65", "Si 2.63 1.52 1.61", "Si 2.63 1.52 -1.61", "O 1.32 2.29 2.15", "O 1.29 2.24 -2.15", "O 2.62 0.00 2.15", "O 2.67 0.00 -2.15", "O -1.31 2.27 2.15", "O -1.34 2.32 -2.15", "Si -2.63 -1.52 1.61", "O -2.63 -1.52 0.00", "Si -2.63 -1.52 -1.61", "Si 0.00 -3.04 1.61", "Si 0.00 -3.04 -1.61", "O -1.31 -2.27 2.15", "O -1.34 -2.32 -2.15", "Si -2.63 1.52 1.61", "O -2.63 1.52 0.00", "O -2.64 0.00 2.15", "O -2.59 0.00 -2.15", "Si 2.63 -1.52 1.61", "O 2.63 -1.52 0.00", "Si 2.63 -1.52 -1.61", "O 1.32 -2.29 2.15", "O 1.29 -2.24 -2.15"], "well_within_the_opening": ["Kr 0.00 0.00 0.00", "Si 2.65 1.53 1.61", "Si 2.65 1.53 -1.61", "O 1.31 2.28 2.12", "O 1.32 2.29 -2.13", "O 2.64 0.00 2.12", "O 2.63 0.00 -2.13", "O -1.32 2.29 2.12", "O -1.32 2.27 -2.13", "Si -2.65 -1.53 1.61", "O -2.70 -1.56 0.00", "Si -2.65 -1.53 -1.61", "Si 0.00 -3.06 1.61", "Si 0.00 -3.06 -1.61", "O -1.32 -2.29 2.12", "O -1.31 -2.28 -2.13", "Si -2.65 1.53 1.61", "O -2.70 1.56 0.00", "O -2.63 0.00 2.12", "O -2.65 0.00 -2.13", "Si 2.65 -1.53 1.61", "O 2.70 -1.56 0.00", "Si 2.65 -1.52 -1.61", "O 1.32 -2.28 2.12", "O 1.33 -2.29 -2.13"], "top_of_the_path": ["Kr 0.00 0.00 -2.08", "Si 2.63 1.52 1.60", "Si 2.66 1.56 -1.62", "O 1.29 2.25 2.14", "O 1.37 2.40 -2.14", "O 2.66 0.01 2.14", "O 2.77 0.02 -2.14", "O -1.34 2.30 2.14", "O -1.40 2.39 -2.14", "Si -2.63 -1.52 1.60", "O -2.63 -1.53 -0.01", "Si -2.66 -1.56 -1.62", "Si 0.01 -3.04 1.60", "Si 0.02 -3.08 -1.62", "O -1.33 -2.31 2.14", "O -1.37 -2.40 -2.14", "Si -2.64 1.51 1.60", "O -2.64 1.51 -0.01", "O -2.60 -0.01 2.14", "O -2.77 -0.02 -2.14", "Si 2.64 -1.51 1.60", "O 2.64 -1.51 -0.01", "Si 2.68 -1.52 -1.62", "O 1.30 -2.25 2.14", "O 1.40 -2.39 -2.14"]}, "run_times": ["r²SCAN+rVV10 relaxations of the perfect sheet's unit in VASP, at eight lattice constants (12 atoms): 2,775 s on 8 vCPUs (AMD EPYC).", "r²SCAN+rVV10 relaxation in VASP, with any trials of other spin states, 5 runs (84 to 85 atoms): 562 to 1,041 s each on 16 vCPUs (AMD EPYC, Intel Xeon).", "a search for resting places and paths, by the learned potential PET-MAD-S 1.6 (85 atoms): 238 s on 8 vCPUs (Intel Xeon).", "r²SCAN+rVV10 relaxation of one image across its path, in VASP, 20 runs (85 atoms): 159 to 385 s each on 16 vCPUs (AMD EPYC, Intel Xeon).", "r²SCAN+rVV10 search for a saddle in VASP, with the guest's vibrations and any trials of other spin states there (85 atoms): 1,185 s on 16 vCPUs (AMD EPYC).", "single points in VASP, with any trials of other spin states, by r²SCAN+rVV10, rev-vdW-DF2, RPBE+D3(0), 4 runs (84 to 85 atoms): 644 to 1,007 s each on 16 vCPUs (AMD EPYC).", "single points in VASP, with any trials of other spin states, by r²SCAN+rVV10, HSE06+D3(BJ), 4 runs (84 to 85 atoms): 421 to 1,023 s each on 32 vCPUs (AMD EPYC, Intel Xeon).", "single points in VASP, with any trials of other spin states, by r²SCAN+rVV10 (84 atoms): 358 s on 16 vCPUs (Intel Xeon).", "single points in VASP, with any trials of other spin states, by r²SCAN+rVV10, rev-vdW-DF2, RPBE+D3(0) (1 atoms): 172 s on 8 vCPUs (AMD EPYC).", "single points in VASP, with any trials of other spin states, by r²SCAN+rVV10, HSE06+D3(BJ) (1 atoms): 99 s on 8 vCPUs (AMD EPYC).", "single points in VASP, with any trials of other spin states, by r²SCAN+rVV10 (1 atoms): 73 s on 8 vCPUs (AMD EPYC)."]}